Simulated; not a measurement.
{"formula": "Mg2Ti4O9", "space_group": "P-3c1", "property": "orbital make-up of the electronic states", "method": {"name": "r²SCAN+U (U = 1.4 eV on Ti), with Löwdin's projections of the states", "program": "our DFT code", "known_error": "In our tests on eleven compounds of Cr to Ni, VASP's U, which acts on other orbitals than our DFT code's, gave the d states 1 to 9 points more of the valence edge, in one made the lowest empty state another band's, and moved the d states' centre up by up to 0.4 eV and the anion's p down by up to 0.6 in the five where those were compared, while another choice of orbitals often changes a share by 10 to 60% of itself."}, "notes": ["Our DFT code projects the states on free atoms' orbitals, made orthogonal by Löwdin's method, and our own script averages over energy, so counts and shares are approximate.", "A shell's centre is the mean energy of the middle 80% of its filled states, over all its element's atoms, and its marks are the means around their 10% and 90% points. Its count includes its share of the bonds, so a formally empty shell has one too.", "What a shell has below the lowest energy that is counted, as in the 2s bands of N, O and F, is left out, so its count can be short.", "Energies are from the valence-band top, and states are counted down to −12 eV. A shell may have gaps between its marks, so its centre is a mean and needn't be a level. Weight in a distant band can pull a mark far out, and the centre too.", "The U lowers the filled states of the shell that it acts on and raises the empty ones, so these figures depend on its size.", "The shares of the highest filled and the lowest empty state are means over any states that are degenerate with them. Those within 0.3 eV can differ, since a flatter band nearby can outweigh that state.", "The rest of the states lies in shells that aren't named, such as most elements' outer s, or in no orbital, as between the atoms. Most metals' empty p shells aren't projected on, so their neighbours' counts and shares take in part of that weight.", "The remaining notes are on the crystal's structure and ground state.", "r²SCAN+U can choose the wrong magnetic order, or give one to a crystal that really has none.", "A U can give moments to a compound with one d electron that really has none, as it does the metal SrVO₃, and VO₂, whose ions really pair."], "caution": "The crystal's structure or ground state is in some doubt; see the notes after the results.", "structure": {"cell": {"a": 5.116, "c": 13.633}, "sites": [["Mg", "4c", 0, 0, 0.1476], ["Ti", "4d", "1/3", "2/3", 0.016], ["Ti", "4d", "1/3", "2/3", 0.3143], ["O", "6f", 0.3173, 0, 0.25], ["O", "12g", 0.0198, 0.3667, 0.9184]], "relaxed_in": "r²SCAN+U (U = 1.4 eV on Ti)", "starting_structure": "a calculated one from the Alexandria database"}, "values": {"filled_shells": {"Ti 3d": {"electrons_per_atom": 2.0, "centre_eV": -5.24, "lower_mark_eV": -7.4, "upper_mark_eV": -0.4}, "O 2p": {"electrons_per_atom": 5.1, "centre_eV": -5.46, "lower_mark_eV": -7.3, "upper_mark_eV": -3.8}}, "shares_within_0.3_eV_of_the_valence_band_top_percent": {"Ti 3d": 76, "O 2p": 20, "the rest": 4}, "shares_within_0.3_eV_of_the_conduction_band_bottom_percent": {"Ti 3d": 90, "O 2p": 8, "the rest": 2}, "shares_of_the_highest_filled_state_percent": {"Ti 3d": 76, "O 2p": 18, "the rest": 6}, "shares_of_the_lowest_empty_state_percent": {"Ti 3d": 91, "O 2p": 7, "the rest": 2}, "other_spins_edge_below_the_valence_band_top_eV": 3.43, "other_spins_edge_above_the_conduction_band_bottom_eV": 0.29, "top_and_bottom_have_opposite_spins": false}, "ground_state": {"method": "r²SCAN+U", "program": "our DFT code", "energy_above_hull_meV_per_atom": 25, "magnetic_order": "ferromagnetic"}, "notes_on_the_results": {"notes": ["The remaining notes are on the crystal's structure and ground state.", "The electrons with a U may settle in several states, and this is the lowest that a search found in this cell."]}, "run_times": {"this_property": ["Our DFT code, r²SCAN+U single point with density of states (30 atoms, 147 k-points, 676-point k-mesh for the density of states, spin-polarised): 70 s on 16 vCPUs (AMD EPYC)."]}}